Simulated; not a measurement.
{"formula": "PbAs2O4", "space_group": "P2_1/c", "property": "large polarons", "method": {"name": "r²SCAN, by Fröhlich's model and Feynman's solution of it, from the band masses, the Born charges and the vibrations at Γ", "program": "dft", "known_error": "In our tests on six simple semiconductors and halides, the electrons' coupling lay within 20% of the value that follows from measurements in five (listed by Devreese, arXiv:cond-mat/0004497) and was half of it in CuCl (whose measured phonon we took from memory), and holes, edges of d or f bands and compounds of Pb, Bi or Po weren't tested."}, "notes": ["Spin–orbit coupling is left out. Where an edge is made of the levels of Pb or As, other than s levels, it can change that carrier's mass severalfold, and the other values change with the mass.", "Masses are in electron masses, at the polar phonons' energy from each band edge, and α is the Fröhlich coupling. The model leaves out short-range forces, which can trap a carrier whatever its α.", "Here k is in the reciprocal vectors of the cell that is given.", "The remaining notes are on the crystal's structure and ground state.", "The gap in r²SCAN is typically 20 to 30% too narrow, by our tests.", "With spin–orbit coupling a gap in r²SCAN is usually too narrow, so it needn't be nearer the real one than the gap without."], "caution": "The crystal's structure or ground state is in some doubt; see the notes after the results.", "values": {"electron_frohlich_coupling": 2.78, "electron_polaron_binding_meV": 127, "electron_polaron_mass_m_e": 1.7, "hole_frohlich_coupling": 3.5, "hole_polaron_binding_meV": 172, "hole_polaron_mass_m_e": 4.1, "mean_longitudinal_polar_phonon_meV": 45}, "structure": {"cell": {"a": 7.128, "b": 11.976, "c": 6.241, "beta": 113.54}, "sites": [["Pb", "4e", 0.0145, 0.1545, 0.0875], ["As", "4e", 0.293, 0.0843, 0.7062], ["As", "4e", 0.3765, 0.6419, 0.998], ["O", "4e", 0.1834, 0.7274, 0.8104], ["O", "4e", 0.1887, 0.1962, 0.5181], ["O", "4e", 0.2106, 0.5241, 0.9833], ["O", "4e", 0.4445, 0.5907, 0.762]], "relaxed_in": "r²SCAN", "starting_structure": "a measured one from the Crystallography Open Database"}, "ground_state": {"method": "r²SCAN", "program": "dft", "energy_above_hull_meV_per_atom": 0, "magnetic_order": "none"}, "notes_on_the_results": {"notes": ["ε∞ is 4.03 and ε₀ is 9.86, and 1/ε∞ − 1/ε₀, as a mean over directions, is 0.147. The longitudinal polar modes that screen most lie between 14 and 95 meV. One mean stands for them only roughly.", "Electrons, at the zone-boundary point k = (0.5, 0, 0): the conductivity mass is 0.91, and α uses ⟨√m⟩² = 0.96. Summed over the polar modes, α is 2.78, and with a mean phonon of 44 meV the length √(ħ/2mω) is 9.5 Å. The polaron is bound by 127 meV, and its mass is 1.7. By direction and band, the masses run from about 0.60 to 2.1 or more, so one mass stands for them only roughly.", "Holes, at the zone-boundary point k = (0.5, 0, 0): the conductivity mass is 1.5, and α uses ⟨√m⟩² = 1.7. Summed over the polar modes, α is 3.50, and with a mean phonon of 47 meV the length √(ħ/2mω) is 6.8 Å. The polaron is bound by 172 meV, and its mass is 4.1. With the band's anisotropy, the coupling adds to the polaron's mass, to first order, as α = 4.72 would in a round band. By direction and band, the masses run from about 0.62 to 6.4 or more, so one mass stands for them only roughly.", "Each band within 0.12 eV of an edge is calculated out to 0.4 Å⁻¹ from it, and interpolated smoothly between the calculated directions. The conductivity mass is from the carriers' mean squared speed in those bands, by Boltzmann's weights. Their kT is set to two fifths of the phonons' energy, so that a parabolic band's current would be carried at that energy.", "For the coupling and the range of masses, a band is taken as a parabola in each direction, which understates α and the polaron's mass where it flattens further out. Where it doesn't reach the phonons' energy, the parabola is fitted where it comes nearest to that, and is rough. In the coupling, a split-off band counts by its Boltzmann factor at 300 K, or is left out if it's over 0.04 eV away and flat in some direction. A polaron's mass is the conductivity mass times the factor that Feynman's whole solution gives for the ellipsoid that best fits its band.", "The remaining notes are on the crystal's structure and ground state.", "The ground state's band edges weren't searched for again with spin–orbit coupling, so its gap with that may be too wide."]}, "run_times": {"this_property": ["r²SCAN DFPT Γ-point phonons, permittivity and Born charges with their ground state (28 atoms, 18 k-points, further k-points of its own for the field's response): 87 s on 16 vCPUs (AMD EPYC).", "r²SCAN single point with band energies (28 atoms, 18 k-points, bands at 105 k-points): 30 s on 16 vCPUs (AMD EPYC).", "Together these used 31 vCPU-minutes."]}}